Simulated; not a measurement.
{"material": "amorphous SiO₂/largely crystalline HfO₂ with an oxide layer of 50% Be and 50% Nb, at 10.9×10¹⁴ cations/cm²", "family": "thinner and thicker dipole layers between amorphous silica and largely crystalline hafnia", "design": {"dopant": "Nb", "codopant": "Be", "share": 50, "cations": 12}, "added_cations_1e14_per_cm2": {"Be": 5.44, "Nb": 5.44}, "method": "Learned potentials made this structure. NEP89 quenched the two films, and PET-MAD relaxed them, and then, with every mass set to 25 u, melted the middle of the stack at 5000 K, held it at 3200 K for 4.5 ps, cooled it to 1400 K in 9 ps and then to 100 K, and relaxed it. r²SCAN at 500 eV (PAW, Γ point, dipole correction) then relaxed it for up to 12 steps, towards 0.12 eV/Å. Atoms tagged 0 stayed where the potentials put them, and those tagged 2 moved as one body. The undoped stacks' and crystalline oxides' values were calculated beforehand in the DFT code, with the same PAW files. A threshold shift is the vacuum step of a blank, which is the same stack with a layer of HfO₂, less this stack's. The blank's layer has as many cations as this one. What HSE06 adds to the blank is taken from a blank with eight. No cell was tested for whether bonds still join the silica to the hafnia.", "check_against_measurements": "At this dose the method failed its check. With La, Al and Y, mean shifts from the blank were 0.37 V off, where predicting no shift gives 0.29, though the three came out in the measured order. From the stack with no layer, which wasn't the check's zero, they were 0.20 V off. The measured values were interpolated or scaled from other doses, and the other elements and quantities are unchecked at this one. No measured shift was compared for Be. No measured shift was compared for Nb.", "limits": "There is no silicon channel, gate metal or fixed charge, and the layer was put at the interface by hand. The potentials have no explicit long-range electrostatics. PET-MAD's energies favour large dipoles more than r²SCAN's do, so it probably exaggerates differences between layers. The slab's free faces can set its gap. The melt's height is fixed by an assumed volume for each oxide, which the added thickness mostly repeats.", "note": "This is one small glass. Its step scatters from glass to glass by 0.6 to 1.2 V, depending on the layer, so only the mean of many is a prediction. A state's shares are as the DFT code divides it among the atoms, and another division would give other shares.", "zero_of_the_shifts": "The blank only adds HfO₂ to HfO₂, which should shift nothing, yet its vacuum step lies 0.41 ± 0.05 V from that of the stack with no layer, for an unknown cause. So the zero of these shifts is unsure by about that much, and those from the blank were mostly more negative than the measured ones. This layer's mean shift is negative from the blank and positive from the stack with no layer, so the calculation doesn't show which way it moves a threshold.", "threshold_shift_of_all_cells_V": {"mean": -0.128, "standard_error": 0.07, "cells": 126, "mean_from_the_stack_with_no_layer": 0.292}, "r2SCAN": {"vacuum_step_hafnia_less_silica_eV": -0.278, "slab_gap_eV": 3.361, "highest_filled_state_shares": {"Si": 0.0, "O": 0.95, "Hf": 0.05, "Nb": 0.0, "Be": 0.0}, "lowest_empty_state_shares": {"Si": 0.01, "O": 0.3, "Hf": 0.03, "Nb": 0.66, "Be": 0.0}, "threshold_shift_V": -0.462, "largest_force_left_eV_per_angstrom": 0.096, "dopants": {"Be": {"effective_coordination_number": 3.32, "oxygen_bond_angstrom": 1.599, "share_of_its_oxygens_on_Si": 0.44, "share_of_its_oxygens_on_Hf": 0.5}, "Nb": {"effective_coordination_number": 4.63, "oxygen_bond_angstrom": 1.917, "share_of_its_oxygens_on_Si": 0.25, "share_of_its_oxygens_on_Hf": 0.5}}, "Si_O_Si_bridges": 39, "oxygens_on_one_Si": 18, "O_O_bonds": 0}, "structure_from_the_learned_potentials": {"cell_angstrom": [10.5, 10.5, 31.0], "elements": "Si O O Si Si Si Si O O Si Si O Si O O O O O O Si O O Si O O O O Si O Si O Si O O O O O O Si O O O Si O Si O Si Si O Si O Si Si O O Si O O O O O O O Si O Si O O O O O O O O O O Hf O O O O O O Hf Hf O Hf Hf Hf Hf O Hf O O Hf Hf Hf O O O O O O Hf Hf O O O O O O O Hf O O Hf O O O O O Hf O Hf O O O O O O O Hf O Hf O Hf Hf O O O Hf O Hf Hf O O O Nb O Nb O O O O O Nb O Be O O O O Nb Be O Nb O O Be Be Nb O O O Be Be O", "tags": "111001111100101010001101100110101000101010111000011100101001101101110101111211211211111112111211211121221121112122111221211122121221121121112211111111111111111111111111111111111", "positions_angstrom": [[8.145, 10.01, 12.252], [4.164, 4.149, 10.809], [3.253, 7.858, 11.436], [3.596, 3.694, 6.706], [5.059, 10.08, 8.526], [9.993, 3.553, 13.034], [4.53, 0.359, 17.339], [7.455, 0.834, 11.668], [1.574, 0.58, 11.56], [1.784, 7.339, 11.795], [6.963, 6.134, 8.294], [6.933, 4.547, 8.584], [0.34, 10.084, 11.252], [4.485, 0.013, 5.316], [5.697, 8.303, 11.727], [4.47, 0.942, 7.83], [1.283, 1.745, 15.995], [0.477, 1.61, 7.973], [4.698, 9.013, 7.378], [1.615, 8.083, 7.165], [3.434, 5.056, 13.134], [10.153, 5.736, 9.445], [4.222, 6.594, 6.659], [10.395, 3.916, 11.475], [7.56, 3.519, 10.928], [10.227, 4.294, 7.315], [6.672, 10.283, 8.693], [4.339, 9.026, 11.334], [3.445, 2.394, 12.655], [5.058, 1.201, 6.313], [8.419, 2.993, 13.156], [3.952, 9.093, 5.914], [10.152, 10.461, 9.83], [4.401, 7.62, 5.378], [2.312, 8.982, 5.956], [0.42, 6.954, 7.093], [9.616, 7.816, 14.46], [8.428, 6.353, 7.591], [4.215, 3.007, 9.644], [5.656, 6.439, 7.401], [9.848, 4.984, 13.839], [4.059, 3.789, 8.254], [3.073, 1.15, 11.643], [3.307, 1.766, 10.15], [7.086, 3.189, 9.41], [4.502, 2.638, 5.862], [7.608, 0.792, 7.794], [0.862, 3.185, 7.79], [8.03, 2.126, 8.665], [6.987, 7.474, 11.152], [9.735, 10.337, 12.393], [0.645, 4.794, 10.331], [9.959, 5.845, 7.832], [2.048, 3.235, 6.69], [7.172, 6.074, 11.889], [10.395, 0.1, 8.227], [6.847, 7.13, 9.563], [1.39, 3.783, 9.217], [3.802, 5.15, 6.058], [4.331, 9.568, 9.82], [3.992, 10.394, 12.148], [8.996, 0.065, 7.365], [6.562, 1.524, 14.986], [4.178, 3.838, 12.4], [0.916, 9.347, 7.966], [8.407, 3.312, 17.697], [5.706, 2.406, 9.624], [8.121, 8.62, 11.39], [6.688, 1.162, 6.478], [1.568, 5.894, 11.1], [2.917, 7.122, 7.574], [7.615, 9.708, 13.775], [3.566, 7.796, 22.215], [1.658, 3.349, 20.939], [7.111, 9.478, 19.246], [6.775, 0.274, 25.684], [6.846, 3.398, 14.674], [0.848, 8.241, 21.227], [8.705, 6.051, 24.044], [9.611, 2.445, 20.728], [1.121, 4.285, 17.901], [9.969, 4.011, 23.303], [8.288, 3.637, 16.153], [8.475, 1.089, 19.813], [1.158, 6.423, 17.811], [6.686, 4.569, 20.675], [2.907, 1.546, 20.126], [5.75, 6.526, 20.85], [0.281, 2.33, 22.426], [5.302, 5.851, 24.554], [9.053, 7.597, 21.854], [5.651, 2.217, 22.718], [4.501, 8.028, 19.782], [3.615, 9.442, 24.512], [5.709, 10.018, 20.739], [10.296, 5.968, 22.698], [7.641, 7.629, 23.338], [3.99, 0.264, 21.587], [4.346, 2.822, 21.225], [2.085, 8.15, 18.764], [6.687, 4.852, 25.528], [10.35, 5.916, 16.341], [0.407, 7.552, 23.808], [5.535, 9.893, 24.494], [2.457, 7.317, 20.595], [3.944, 5.541, 20.925], [7.449, 2.717, 23.594], [6.238, 6.135, 22.764], [9.601, 2.302, 18.192], [1.334, 5.81, 19.83], [2.027, 2.514, 23.429], [9.536, 5.162, 20.933], [2.779, 0.586, 23.256], [6.1, 7.922, 24.664], [7.149, 2.523, 18.413], [8.898, 8.448, 19.887], [9.835, 7.203, 18.581], [6.42, 0.306, 22.877], [4.661, 4.138, 23.531], [6.435, 8.376, 21.666], [3.548, 6.582, 25.056], [3.081, 4.251, 22.292], [7.173, 5.577, 14.739], [0.168, 0.615, 17.319], [8.583, 9.308, 23.955], [9.927, 0.842, 23.399], [1.675, 1.454, 18.526], [8.94, 2.438, 25.633], [8.748, 4.636, 18.652], [1.876, 5.677, 23.022], [4.495, 1.328, 24.08], [0.207, 4.03, 19.672], [3.675, 3.108, 18.819], [8.217, 0.967, 24.515], [8.969, 10.139, 21.163], [10.256, 9.307, 22.687], [8.341, 4.094, 24.729], [9.564, 10.207, 18.769], [1.523, 0.842, 21.49], [6.54, 1.458, 20.669], [2.498, 7.71, 23.812], [1.494, 9.641, 23.56], [5.582, 3.436, 19.408], [2.532, 2.946, 17.054], [4.426, 0.404, 19.029], [6.061, 10.439, 17.008], [4.624, 6.632, 15.255], [9.03, 6.126, 15.117], [0.764, 8.506, 11.324], [6.026, 5.841, 16.49], [2.561, 4.483, 15.642], [3.621, 9.558, 16.905], [5.792, 5.077, 18.243], [2.001, 7.356, 15.879], [7.617, 6.713, 19.694], [2.983, 5.99, 14.733], [0.488, 9.254, 16.605], [7.798, 2.266, 11.891], [7.896, 8.998, 16.591], [5.438, 4.14, 15.882], [0.48, 2.478, 13.607], [5.779, 3.844, 12.841], [7.608, 10.465, 15.494], [0.954, 1.374, 14.506], [7.877, 6.327, 16.876], [3.881, 7.946, 17.901], [9.21, 0.8, 15.85], [4.027, 1.673, 16.622], [6.748, 9.086, 17.641], [8.539, 6.288, 18.291], [0.805, 8.637, 14.913], [3.315, 6.217, 17.672], [5.736, 7.756, 17.436], [1.219, 10.271, 14.24], [8.115, 5.191, 20.219], [6.866, 4.626, 11.868], [1.752, 7.221, 13.451]]}, "structure_after_r2SCAN": {"cell_angstrom": [10.5, 10.5, 31.0], "elements": "Si O O Si Si Si Si O O Si Si O Si O O O O O O Si O O Si O O O O Si O Si O Si O O O O O O Si O O O Si O Si O Si Si O Si O Si Si O O Si O O O O O O O Si O Si O O O O O O O O O O Hf O O O O O O Hf Hf O Hf Hf Hf Hf O Hf O O Hf Hf Hf O O O O O O Hf Hf O O O O O O O Hf O O Hf O O O O O Hf O Hf O O O O O O O Hf O Hf O Hf Hf O O O Hf O Hf Hf O O O Nb O Nb O O O O O Nb O Be O O O O Nb Be O Nb O O Be Be Nb O O O Be Be O", "tags": "111001111100101010001101100110101000101010111000011100101001101101110101111211211211111112111211211121221121112122111221211122121221121121112211111111111111111111111111111111111", "positions_angstrom": [[8.195, 9.986, 12.281], [4.209, 4.158, 10.826], [3.297, 7.848, 11.471], [3.596, 3.694, 6.706], [5.059, 10.08, 8.526], [10.053, 3.541, 13.05], [4.598, 0.363, 17.402], [7.512, 0.815, 11.689], [1.613, 0.568, 11.572], [1.828, 7.33, 11.826], [6.963, 6.134, 8.294], [6.933, 4.547, 8.584], [0.38, 10.071, 11.258], [4.485, 0.013, 5.316], [5.737, 8.321, 11.714], [4.47, 0.942, 7.83], [1.336, 1.742, 16.038], [0.477, 1.61, 7.973], [4.698, 9.013, 7.378], [1.615, 8.083, 7.165], [3.547, 5.052, 13.185], [10.162, 5.734, 9.448], [4.222, 6.594, 6.659], [10.443, 3.912, 11.49], [7.607, 3.506, 10.919], [10.227, 4.294, 7.315], [6.672, 10.283, 8.693], [4.367, 9.031, 11.333], [3.492, 2.397, 12.664], [5.058, 1.201, 6.313], [8.478, 2.992, 13.144], [3.952, 9.093, 5.914], [10.183, 10.457, 9.838], [4.401, 7.62, 5.378], [2.312, 8.982, 5.956], [0.42, 6.954, 7.093], [9.701, 7.824, 14.494], [8.428, 6.353, 7.591], [4.231, 3.021, 9.654], [5.656, 6.439, 7.401], [9.923, 4.962, 13.869], [4.059, 3.789, 8.254], [3.108, 1.155, 11.652], [3.321, 1.782, 10.159], [7.097, 3.192, 9.413], [4.502, 2.638, 5.862], [7.608, 0.792, 7.794], [0.862, 3.185, 7.79], [8.03, 2.126, 8.665], [7.015, 7.468, 11.154], [9.786, 10.314, 12.408], [0.664, 4.8, 10.335], [9.959, 5.845, 7.832], [2.048, 3.235, 6.69], [7.177, 6.06, 11.885], [10.395, 0.1, 8.227], [6.862, 7.13, 9.565], [1.39, 3.783, 9.217], [3.802, 5.15, 6.058], [4.325, 9.562, 9.817], [4.036, 10.4, 12.15], [8.996, 0.065, 7.365], [6.615, 1.497, 15.024], [4.252, 3.828, 12.416], [0.916, 9.347, 7.966], [8.467, 3.288, 17.749], [5.717, 2.413, 9.63], [8.164, 8.594, 11.417], [6.688, 1.162, 6.478], [1.594, 5.896, 11.108], [2.917, 7.122, 7.574], [7.667, 9.691, 13.804], [3.589, 7.816, 22.258], [1.703, 3.355, 21.007], [7.186, 9.488, 19.303], [6.824, 0.266, 25.743], [6.923, 3.353, 14.695], [0.869, 8.27, 21.231], [8.754, 6.042, 24.103], [9.674, 2.425, 20.783], [1.165, 4.272, 17.965], [10.018, 4.002, 23.361], [8.327, 3.613, 16.203], [8.543, 1.066, 19.86], [1.22, 6.405, 17.854], [6.709, 4.574, 20.697], [2.961, 1.554, 20.179], [5.781, 6.535, 20.917], [0.329, 2.326, 22.492], [5.352, 5.842, 24.612], [9.104, 7.584, 21.922], [5.698, 2.214, 22.779], [4.56, 8.031, 19.815], [3.665, 9.434, 24.571], [5.766, 10.02, 20.798], [10.339, 5.955, 22.765], [7.691, 7.62, 23.396], [4.058, 0.271, 21.642], [4.393, 2.822, 21.287], [2.156, 8.113, 18.784], [6.736, 4.844, 25.586], [10.466, 5.934, 16.337], [0.456, 7.543, 23.867], [5.584, 9.885, 24.552], [2.486, 7.322, 20.632], [3.982, 5.559, 21.004], [7.498, 2.709, 23.653], [6.284, 6.124, 22.817], [9.673, 2.285, 18.232], [1.368, 5.806, 19.892], [2.076, 2.505, 23.487], [9.559, 5.145, 20.998], [2.828, 0.577, 23.315], [6.15, 7.913, 24.723], [7.23, 2.48, 18.469], [8.975, 8.428, 19.948], [9.894, 7.178, 18.623], [6.47, 0.298, 22.935], [4.71, 4.129, 23.589], [6.481, 8.369, 21.721], [3.598, 6.574, 25.114], [3.129, 4.245, 22.354], [7.272, 5.562, 14.755], [0.232, 0.595, 17.37], [8.633, 9.3, 24.014], [9.977, 0.834, 23.458], [1.735, 1.45, 18.577], [8.989, 2.429, 25.692], [8.802, 4.617, 18.701], [1.925, 5.668, 23.08], [4.545, 1.32, 24.139], [0.25, 4.028, 19.743], [3.725, 3.119, 18.884], [8.266, 0.958, 24.573], [9.016, 10.127, 21.222], [10.306, 9.303, 22.757], [8.391, 4.085, 24.788], [9.648, 10.187, 18.83], [1.59, 0.85, 21.556], [6.596, 1.477, 20.73], [2.548, 7.701, 23.87], [1.543, 9.632, 23.619], [5.652, 3.37, 19.471], [2.585, 2.947, 17.113], [4.513, 0.448, 19.09], [6.123, 10.422, 17.061], [4.7, 6.644, 15.319], [9.115, 6.131, 15.137], [0.813, 8.494, 11.335], [6.122, 5.795, 16.512], [2.617, 4.503, 15.7], [3.679, 9.568, 16.984], [5.917, 4.961, 18.208], [2.151, 7.39, 15.946], [7.672, 6.704, 19.737], [3.069, 5.99, 14.776], [0.54, 9.223, 16.66], [7.852, 2.252, 11.888], [7.946, 8.968, 16.637], [5.486, 4.14, 15.819], [0.533, 2.452, 13.626], [5.854, 3.796, 12.842], [7.652, 10.432, 15.54], [1.007, 1.362, 14.554], [7.981, 6.304, 16.896], [3.954, 7.901, 17.909], [9.244, 0.775, 15.925], [4.091, 1.685, 16.692], [6.81, 9.069, 17.704], [8.596, 6.274, 18.336], [0.897, 8.623, 14.973], [3.407, 6.159, 17.753], [5.821, 7.709, 17.505], [1.294, 10.256, 14.295], [8.15, 5.186, 20.257], [6.937, 4.598, 11.888], [1.812, 7.197, 13.489]]}, "run_times": ["melt and quench of 2 cells with the learned potential PET-MAD, 64 runs (177 atoms): 2,100 to 5,420 s each on 4 vCPUs (AMD EPYC, Intel Xeon).", "r²SCAN relaxation, 127 runs (177 atoms): 115 to 738 s each on 16 vCPUs (AMD EPYC, Intel Xeon).", "HSE06 single point, 4 runs (177 atoms): 435 to 541 s each on 16 vCPUs (AMD EPYC)."]}